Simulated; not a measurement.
{"material": "amorphous SiO₂/largely crystalline HfO₂ with an oxide layer of 50% Nd and 50% Sc, at 3.6×10¹⁴ cations/cm²", "family": "thinner and thicker dipole layers between amorphous silica and largely crystalline hafnia", "design": {"dopant": "Sc", "codopant": "Nd", "share": 50, "cations": 4}, "added_cations_1e14_per_cm2": {"Nd": 1.81, "Sc": 1.81}, "method": "Learned potentials made this structure. NEP89 quenched the two films, and PET-MAD relaxed them, and then, with every mass set to 25 u, melted the middle of the stack at 5000 K, held it at 3200 K for 4.5 ps, cooled it to 1400 K in 9 ps and then to 100 K, and relaxed it. r²SCAN in our DFT code at 500 eV (PAW, Γ point, dipole correction) then relaxed it for up to 12 steps, towards 0.12 eV/Å. Atoms tagged 0 stayed where the potentials put them, and those tagged 2 moved as one body. The undoped stacks' and crystalline oxides' values were calculated beforehand in our DFT code, with the same PAW files. A threshold shift is the vacuum step of a blank, which is the same stack with a layer of HfO₂, less this stack's. The learned potential is poor for open 4f shells, so it melted La in place of Nd, and only the DFT relaxation tells the two apart. There Nd is trivalent, with its 4f electrons held in the core, so their levels are left out of the gap. The blank's layer has as many cations as this one. What HSE06 adds to the blank is taken from a blank with eight. No cell was tested for whether bonds still join the silica to the hafnia.", "check_against_measurements": "At this dose the method failed its check. With La, Al and Y, mean shifts from the blank were 0.165 V off, where predicting no shift gives 0.166, though the three came out in the measured order. From the stack with no layer, which wasn't the check's zero, they were 0.05 V off. The measured values were interpolated or scaled from other doses, and the other elements and quantities are unchecked at this one. No measured shift was compared for Nd. Measured with Sc alone, in other stacks: −0.05 V for a whole film of its oxide, with fixed charge taken out (Adachi et al., ECS Transactions 11(4), 157, 2007).", "limits": "There is no silicon channel, gate metal or fixed charge, and the layer was put at the interface by hand. The potentials have no explicit long-range electrostatics. PET-MAD's energies favour large dipoles more than r²SCAN's do, so it probably exaggerates differences between layers. The slab's free faces can set its gap. The melt's height is fixed by an assumed volume for each oxide, which the added thickness mostly repeats.", "note": "This is one small glass. Its step scatters from glass to glass by 0.6 to 1.2 V, depending on the layer, so only the mean of many is a prediction. A state's shares are as our DFT code divides it among the atoms, and another division would give other shares.", "caution": "Some of these results are doubtful; see the notes after them.", "zero_of_the_shifts": "The blank only adds HfO₂ to HfO₂, which should shift nothing, yet its vacuum step lies 0.21 ± 0.05 V from that of the stack with no layer, for an unknown cause. So the zero of these shifts is unsure by about that much, and those from the blank were mostly more negative than the measured ones.", "threshold_shift_of_all_cells_V": {"mean": -0.239, "standard_error": 0.07, "cells": 127, "mean_from_the_stack_with_no_layer": -0.028}, "r2SCAN": {"vacuum_step_hafnia_less_silica_eV": -1.571, "slab_gap_eV": 3.798, "highest_filled_state_shares": {"O": 0.94, "Si": 0.01, "Hf": 0.01, "Nd": 0.01, "Sc": 0.03}, "lowest_empty_state_shares": {"O": 0.43, "Si": 0.0, "Hf": 0.57, "Nd": 0.0, "Sc": 0.0}, "threshold_shift_V": 0.912, "largest_force_left_eV_per_angstrom": 0.112, "dopants": {"Nd": {"effective_coordination_number": 4.17, "oxygen_bond_angstrom": 2.349, "share_of_its_oxygens_on_Si": 0.7, "share_of_its_oxygens_on_Hf": 0.5}, "Sc": {"effective_coordination_number": 3.64, "oxygen_bond_angstrom": 1.986, "share_of_its_oxygens_on_Si": 0.75, "share_of_its_oxygens_on_Hf": 0.38}}, "Si_O_Si_bridges": 37, "oxygens_on_one_Si": 22, "O_O_bonds": 0}, "structure_from_the_learned_potentials": {"cell_angstrom": [10.5, 10.5, 28.0], "elements": "O O Si O O Si O O O O Si Si O Si O O Si Si Si O Si O O O Si Si O O O O Si Si O O O O Si O O O O O Si O Si Si O Si O O O O Si O O O O O O O O Si O Si Si Si O O Si O O O O O Hf O O O O O O Hf Hf Hf Hf O Hf Hf O O O O O O O Hf O Hf O O O O O O Hf O Hf Hf O O Hf O Hf O O O O O Hf Hf Hf O O Hf O O O Hf O O O Hf Hf O O Hf O O O O Hf Hf O O Nd Sc O Nd O O O Sc O O", "tags": "1001110011011110011100101001010001101000000101000011000101100111111101012112212121111221111122222121122112221122212211111111222211122122121122221111111111", "positions_angstrom": [[10.443, 5.683, 11.043], [4.109, 6.675, 7.539], [1.584, 4.051, 8.062], [3.858, 2.011, 14.434], [7.777, 5.834, 10.737], [1.536, 5.796, 10.624], [2.352, 7.379, 5.786], [8.678, 5.124, 7.679], [5.557, 0.22, 10.254], [1.401, 1.751, 15.721], [1.629, 8.667, 6.506], [9.049, 4.831, 10.933], [7.498, 7.498, 14.233], [1.79, 8.843, 9.688], [2.03, 3.821, 14.104], [1.655, 8.47, 8.133], [7.398, 9.168, 8.595], [6.973, 8.944, 13.924], [9.024, 0.408, 15.087], [3.926, 7.809, 12.842], [3.836, 0.393, 6.364], [2.869, 3.189, 7.594], [1.401, 7.263, 14.437], [0.127, 3.354, 7.898], [4.004, 8.537, 14.28], [7.943, 5.652, 6.315], [7.91, 9.407, 5.495], [8.964, 3.654, 9.814], [6.96, 10.434, 7.675], [0.563, 9.693, 10.244], [5.672, 6.67, 7.959], [6.789, 10.482, 6.054], [5.194, 10.15, 5.814], [3.495, 1.752, 10.464], [6.915, 9.396, 12.366], [5.534, 3.272, 6.72], [2.559, 2.708, 15.155], [0.074, 8.82, 6.018], [6.182, 8.06, 8.654], [6.534, 6.389, 6.628], [7.602, 4.289, 5.443], [2.514, 9.981, 6.112], [3.943, 3.288, 6.365], [3.196, 9.616, 9.942], [9.007, 8.393, 6.221], [6.638, 0.26, 11.474], [3.984, 0.674, 7.97], [2.973, 6.073, 6.533], [8.116, 2.613, 7.346], [3.692, 1.853, 5.61], [8.926, 4.194, 12.412], [1.774, 4.539, 9.623], [9.042, 3.619, 8.194], [3.614, 4.779, 5.711], [7.008, 1.477, 5.41], [9.702, 8.32, 12.503], [8.846, 6.849, 5.668], [1.847, 7.323, 10.3], [6.26, 3.736, 11.26], [8.65, 8.45, 7.819], [5.913, 5.393, 8.927], [4.035, 0.479, 9.625], [4.215, 0.393, 16.66], [7.113, 3.391, 16.039], [3.944, 6.23, 12.494], [6.256, 5.21, 10.548], [6.737, 1.823, 16.431], [5.109, 6.016, 11.387], [7.038, 2.917, 6.18], [7.857, 9.552, 10.055], [1.665, 5.462, 7.284], [4.042, 5.428, 13.875], [0.404, 5.933, 22.584], [10.23, 9.853, 14.886], [2.796, 4.265, 18.33], [8.044, 7.674, 20.575], [5.324, 0.679, 20.77], [1.425, 0.617, 18.19], [8.089, 2.422, 22.529], [3.101, 3.718, 16.364], [0.399, 2.433, 22.589], [4.119, 7.524, 17.697], [0.489, 7.926, 18.558], [9.824, 5.209, 17.378], [2.378, 5.575, 15.23], [0.397, 9.435, 22.59], [6.796, 4.173, 22.157], [7.8, 7.956, 18.356], [9.549, 9.198, 18.995], [5.426, 9.304, 14.447], [3.808, 7.596, 15.605], [8.044, 5.764, 18.542], [8.044, 4.171, 20.571], [8.088, 9.419, 22.535], [5.323, 4.178, 20.767], [1.546, 7.684, 22.161], [0.074, 0.681, 20.773], [3.35, 0.58, 18.379], [2.794, 7.69, 20.574], [3.782, 2.526, 18.873], [1.848, 8.588, 17.258], [8.044, 0.67, 20.577], [5.323, 7.682, 20.769], [9.38, 2.146, 18.922], [7.726, 2.618, 12.82], [0.072, 7.683, 20.774], [4.208, 2.429, 21.056], [6.795, 7.674, 22.16], [7.065, 9.784, 18.254], [2.594, 5.513, 11.838], [1.544, 0.683, 22.164], [8.093, 5.918, 22.53], [9.46, 2.428, 21.058], [6.568, 2.616, 18.972], [5.647, 2.427, 22.584], [2.84, 9.435, 22.534], [5.96, 1.33, 12.658], [7.6, 10.132, 14.875], [6.44, 4.555, 18.799], [1.414, 8.991, 15.342], [0.234, 1.895, 17.408], [9.521, 7.402, 17.197], [0.271, 6.024, 18.998], [7.687, 1.141, 18.327], [2.795, 4.181, 20.571], [2.845, 5.934, 22.525], [2.842, 2.436, 22.532], [9.462, 5.927, 21.058], [6.868, 3.45, 14.436], [0.336, 5.388, 15.709], [4.469, 5.649, 18.925], [9.458, 9.43, 21.061], [6.793, 0.674, 22.161], [4.034, 9.233, 18.9], [5.651, 5.927, 22.581], [4.212, 5.93, 21.052], [0.867, 3.757, 17.928], [0.074, 4.178, 20.773], [6.038, 7.393, 17.595], [2.661, 6.033, 17.268], [1.549, 4.181, 22.159], [4.207, 9.431, 21.059], [5.646, 9.426, 22.587], [2.794, 0.688, 20.577], [4.084, 2.963, 12.225], [5.352, 0.862, 15.222], [9.139, 0.837, 16.667], [9.551, 6.594, 13.7], [8.99, 1.639, 14.054], [2.91, 9.722, 14.329], [8.099, 1.062, 11.472], [9.422, 9.734, 11.261], [8.637, 3.726, 16.567], [6.126, 4.375, 16.865]]}, "structure_after_r2SCAN": {"cell_angstrom": [10.5, 10.5, 28.0], "elements": "O O Si O O Si O O O O Si Si O Si O O Si Si Si O Si O O O Si Si O O O O Si Si O O O O Si O O O O O Si O Si Si O Si O O O O Si O O O O O O O O Si O Si Si Si O O Si O O O O O Hf O O O O O O Hf Hf Hf Hf O Hf Hf O O O O O O O Hf O Hf O O O O O O Hf O Hf Hf O O Hf O Hf O O O O O Hf Hf Hf O O Hf O O O Hf O O O Hf Hf O O Hf O O O O Hf Hf O O Nd Sc O Nd O O O Sc O O", "tags": "1001110011011110011100101001010001101000000101000011000101100111111101012112212121111221111122222121122112221122212211111111222211122122121122221111111111", "positions_angstrom": [[10.383, 5.654, 11.075], [4.109, 6.675, 7.539], [1.584, 4.051, 8.062], [3.353, 2.125, 14.152], [7.732, 5.814, 10.755], [1.464, 5.797, 10.607], [2.352, 7.379, 5.786], [8.678, 5.124, 7.679], [5.452, 0.264, 10.18], [0.885, 1.901, 15.46], [1.629, 8.667, 6.506], [8.999, 4.796, 10.932], [7.105, 7.381, 14.045], [1.713, 8.853, 9.691], [1.555, 3.97, 13.836], [1.655, 8.47, 8.133], [7.398, 9.168, 8.595], [6.662, 8.868, 13.779], [8.715, 0.41, 14.913], [3.794, 7.81, 12.685], [3.836, 0.393, 6.364], [2.869, 3.189, 7.594], [0.987, 7.308, 14.149], [0.127, 3.354, 7.898], [3.728, 8.613, 14.072], [7.943, 5.652, 6.315], [7.91, 9.407, 5.495], [8.931, 3.63, 9.814], [6.96, 10.434, 7.675], [0.499, 9.717, 10.24], [5.672, 6.67, 7.959], [6.789, 10.482, 6.054], [5.194, 10.15, 5.814], [3.356, 1.771, 10.393], [6.462, 9.338, 12.245], [5.534, 3.272, 6.72], [2.052, 2.824, 14.873], [0.074, 8.82, 6.018], [6.182, 8.06, 8.654], [6.534, 6.389, 6.628], [7.602, 4.289, 5.443], [2.514, 9.981, 6.112], [3.943, 3.288, 6.365], [3.118, 9.621, 9.953], [9.007, 8.393, 6.221], [6.341, 0.282, 11.516], [3.984, 0.674, 7.97], [2.973, 6.073, 6.533], [8.116, 2.613, 7.346], [3.692, 1.853, 5.61], [8.788, 4.187, 12.412], [1.712, 4.539, 9.617], [9.042, 3.619, 8.194], [3.614, 4.779, 5.711], [7.008, 1.477, 5.41], [9.353, 8.481, 12.502], [8.846, 6.849, 5.668], [1.739, 7.331, 10.312], [6.17, 3.685, 11.156], [8.65, 8.45, 7.819], [5.913, 5.393, 8.927], [3.929, 0.486, 9.6], [3.589, 0.462, 16.343], [6.572, 3.422, 15.781], [3.861, 6.219, 12.478], [6.214, 5.198, 10.538], [6.214, 1.834, 16.122], [5.095, 5.942, 11.464], [7.038, 2.917, 6.18], [7.861, 9.519, 10.042], [1.665, 5.462, 7.284], [3.767, 5.5, 13.897], [-0.17, 5.986, 22.303], [10.044, 10.018, 14.754], [2.24, 4.338, 18.059], [7.471, 7.727, 20.294], [4.75, 0.732, 20.489], [0.893, 0.685, 17.922], [7.515, 2.475, 22.248], [2.586, 3.791, 16.112], [-0.175, 2.486, 22.308], [3.561, 7.592, 17.492], [-0.089, 8.0, 18.244], [9.274, 5.265, 17.105], [1.914, 5.651, 14.983], [-0.177, 9.489, 22.309], [6.223, 4.226, 21.876], [7.23, 8.002, 18.071], [8.972, 9.261, 18.722], [5.152, 9.297, 14.414], [3.272, 7.772, 15.397], [7.483, 5.814, 18.284], [7.471, 4.224, 20.29], [7.515, 9.472, 22.254], [4.75, 4.232, 20.486], [0.973, 7.737, 21.88], [-0.5, 0.734, 20.492], [2.815, 0.656, 18.1], [2.22, 7.743, 20.293], [3.232, 2.594, 18.598], [1.35, 8.631, 17.012], [7.47, 0.724, 20.296], [4.75, 7.735, 20.488], [8.845, 2.221, 18.661], [7.459, 2.68, 12.722], [-0.502, 7.736, 20.493], [3.635, 2.482, 20.775], [6.221, 7.727, 21.879], [6.487, 9.834, 18.01], [2.592, 5.462, 11.732], [0.971, 0.736, 21.883], [7.52, 5.971, 22.249], [8.886, 2.481, 20.777], [6.027, 2.64, 18.688], [5.074, 2.48, 22.303], [2.266, 9.488, 22.253], [5.62, 1.335, 12.652], [7.42, 10.0, 14.648], [5.886, 4.574, 18.531], [1.174, 9.038, 15.051], [-0.284, 1.967, 17.148], [8.947, 7.45, 16.926], [-0.251, 6.096, 18.706], [7.168, 1.169, 18.062], [2.221, 4.235, 20.29], [2.271, 5.987, 22.244], [2.268, 2.49, 22.252], [8.888, 5.981, 20.777], [6.377, 3.54, 14.174], [-0.205, 5.496, 15.448], [3.916, 5.71, 18.66], [8.884, 9.484, 20.78], [6.22, 0.727, 21.88], [3.497, 9.316, 18.639], [5.077, 5.98, 22.3], [3.638, 5.983, 20.771], [0.322, 3.838, 17.647], [-0.5, 4.231, 20.492], [5.467, 7.458, 17.316], [2.134, 6.103, 16.996], [0.976, 4.234, 21.878], [3.634, 9.484, 20.778], [5.073, 9.48, 22.306], [2.221, 0.741, 20.296], [3.91, 3.046, 12.069], [4.801, 0.912, 14.934], [8.653, 0.83, 16.492], [9.185, 6.602, 13.521], [8.64, 1.719, 13.997], [2.644, 9.793, 13.949], [7.804, 1.044, 11.508], [9.332, 9.864, 11.243], [8.088, 3.765, 16.323], [5.57, 4.384, 16.608]]}, "notes_on_the_results": {"known_limit": "Where our DFT code holds a lanthanide's 4f shell in the core, it uses pslibrary's PAW files with an added f projector. That projector was set by agreement with VASP, so a repeat in VASP isn't wholly independent. "}, "run_times": ["melt and quench of 2 cells with the learned potential PET-MAD, 64 runs (154 atoms): 2,997 to 4,966 s each on 4 vCPUs (AMD EPYC, Intel Xeon).", "r²SCAN relaxation in our DFT code, 128 runs (154 atoms): 98 to 805 s each on 16 vCPUs (AMD EPYC, Intel Xeon).", "HSE06 single point in our DFT code, 4 runs (154 atoms): 372 to 585 s each on 16 vCPUs (AMD EPYC)."]}